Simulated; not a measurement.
{"formula": "K5AuBr4", "space_group": "C2/m", "property": "relaxed structure and formation energy", "method": {"name": "r²SCAN+rVV10", "program": "our DFT code"}, "notes": ["A learned potential took the relaxation's first steps, and DFT finished it. No distortion of lower symmetry was looked for, except any that an order of spins or orbitals brings, so the crystal may be unstable against one.", "The values with spin–orbit coupling rest on a further run, with no atom moved. All the others leave it out. In our tests on six compounds, our DFT code and VASP differed by 0.01 eV per atom on average in the coupling's effect on the formation energy.", "The hull is built from a list of measured and predicted phases of these elements, in the same method. Most of those were relaxed by a learned potential and then loosely by DFT, which in a few left the potential's cell as it was.", "In our tests the cohesive energies of 22 transition metals missed by 0.4 eV per atom on average, and a compound carries its elements' errors in proportion.", "A label such as K1 counts that element's sites, in the structure's order.", "The formation energy is relative to bcc K, fcc Au and solid Br₂.", "Our list of phases has no other structure of this formula, so none was compared.", "In our tests on compounds of Rh, Ir, Pd, Pt or Au with oxygen or a halogen, the gap in r²SCAN+rVV10 was typically 30 to 50% narrower than HSE06's, which may itself be too wide.", "With spin–orbit coupling a gap in r²SCAN+rVV10 is usually too narrow, so it needn't be nearer the real one than the gap without."], "structure": {"cell": {"a": 15.393, "b": 4.618, "c": 11.366, "beta": 119.62}, "sites": [["K", "2a", 0, 0, 0], ["K", "4i", 0.2006, 0, 0.8021], ["K", "4i", 0.3981, 0, 0.6014], ["Au", "2c", 0, 0, 0.5], ["Br", "4i", 0.2009, 0, 0.2992], ["Br", "4i", 0.4008, 0, 0.1006]], "relaxed_in": "r²SCAN+rVV10", "before_relaxation": {"source": "a calculated one from the Alexandria database", "space_group": "C2/m", "cell": {"a": 15.787, "b": 4.735, "c": 11.665, "beta": 119.62}, "sites": [["K", "2a", 0, 0, 0], ["K", "4i", 0.201, 0, 0.8034], ["K", "4i", 0.397, 0, 0.6026], ["Au", "2c", 0, 0, 0.5], ["Br", "4i", 0.2011, 0, 0.2985], ["Br", "4i", 0.4009, 0, 0.1]]}}, "values": {"formation_energy_eV_per_atom": -1.608, "energy_above_hull_meV_per_atom": 30, "cohesive_energy_eV_per_atom": 3.04, "band_gap_eV": 3.75, "gap_is_direct": true, "least_direct_gap_eV": 3.75, "density_g_per_cm3": 3.37, "volume_Å3_per_atom": 35.12, "magnetic_order": "none", "formation_energy_with_spin_orbit_eV_per_atom": -1.592, "band_gap_with_spin_orbit_eV": 3.63, "least_direct_gap_with_spin_orbit_eV": 3.63, "dimensions_of_bonding": 3, "is_polar": false, "nearest_neighbours_Å": {"K–Br": 3.26, "K–Au": 3.29}, "neighbours": {"K1": "6 Br (4 at 3.27 and 2 at 3.28 Å) [KBr₆ octahedron]", "K2": "5 Br at 3.27 Å and 1 Au at 3.29 Å", "K3": "4 Br (2 at 3.26 and 2 at 3.27 Å) and 2 Au at 3.30 Å [KBr₄, with angles of 90, 91 and 178°]", "Au": "6 K (2 at 3.29 and 4 at 3.30 Å) [octahedron]", "Br1": "6 K (2 at 3.26, 3 at 3.27 and 1 at 3.28 Å)", "Br2": "6 K at 3.27 Å"}, "lowest_mixture_of_other_formulas": [{"formula": "KBr", "space_group": "Fm-3m", "share_of_atoms": 0.8, "formation_energy_eV_per_atom": -1.979, "structure_is_from": "the Materials Project"}, {"formula": "K3Au2", "space_group": "C2/c", "share_of_atoms": 0.1, "formation_energy_eV_per_atom": -0.233, "structure_is_from": "our own calculations"}, {"formula": "K2Au3", "space_group": "Immm", "share_of_atoms": 0.1, "formation_energy_eV_per_atom": -0.31, "structure_is_from": "the Materials Project"}], "energy_above_that_mixture_meV_per_atom": 30}, "notes_on_the_results": {"notes": ["The relaxed crystal is itself among the listed phases, one from Alexandria.", "No moments survive from a start with parallel spins.", "The band gap is direct, at the zone-boundary point k = (0.5, 0.5, −0.5). Here k is in the reciprocal axes of the conventional cell."], "on_the_method": {"known_error": "On compounds with a large volume per atom in our tests, it missed measured formation enthalpies by 0.06 eV per atom and volumes by 1.7% on average. Its competing phases and elements may have used any of our builds. Put on one zero, their energies agreed within 0.13 meV per atom in nine of ten, but about one magnetic run in fifty ended in another state."}}, "run_times": {"relaxation_and_ground_state": ["The learned potential PET-MAD, first guess at the structure, which DFT may not use (10 atoms): 11 s on 4 vCPUs (Intel Xeon).", "Our DFT code, r²SCAN+rVV10 single point, 2 runs (10 atoms): 6 s (24 k-points) and 12 s (30 k-points, spin-polarised) on 4 vCPUs (AMD EPYC).", "Our DFT code, r²SCAN+rVV10 relaxation, 2 runs (10 atoms): 5 s (30 k-points, 5 steps) and 9 s (108 k-points, 2 steps) on 16 vCPUs (AMD EPYC).", "Our DFT code, r²SCAN+rVV10 single point with band energies (10 atoms, 30 k-points, bands at 65 k-points): 7 s on 16 vCPUs (AMD EPYC).", "Our DFT code, r²SCAN+rVV10 single point with band energies (10 atoms, 30 k-points, bands at 18 k-points): 10 s on 4 vCPUs (AMD EPYC).", "Our DFT code, r²SCAN+rVV10+SOC single point with band energies, 2 runs (10 atoms, 24 k-points): 7 s (bands at 10 k-points) and 13 s (with a search for the band edges over many further k-points) on 16 vCPUs (AMD EPYC).", "Together these used 14 vCPU-minutes."]}}